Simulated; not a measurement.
{"formula": "LaIr2SnGe", "space_group": "P4/nmm", "property": "Mössbauer parameters", "of": {"nucleus": "119Sn"}, "method": {"name": "r²SCAN", "program": "dft", "known_error": "In our tests its isomer shifts missed 27 measured ones by 0.12 mm/s on average, and its splittings were typically a quarter off, and too large for tin(II)."}, "notes": ["The parameters are for atoms at rest. Velocities are for the γ ray of 23.87 keV. The splitting has the sign of eQVzz, for the excited level's tabulated quadrupole moment Q of −132 mb (Stone, IAEA, INDC(NDS)-0833, 2021).", "The isomer shift is against CaSnO₃ or SnO₂, from the density at the nucleus by a straight line that is fitted to the measured shifts of 27 sites. How well it ranks similar crystals hasn't been tested.", "Spin–orbit coupling is left out, which can move the gradients at and beside Ir and Sn. In our tests it moved some heavy elements' by next to nothing, and Bi's in Bi₂Se₃ by over half."], "caution": "The crystal's structure or ground state is in some doubt; see the notes after the results.", "structure": {"origin_choice": 2, "cell": {"a": 4.429, "c": 10.426}, "sites": [["La", "2c", 0.25, 0.25, 0.266], ["Ir", "2a", 0.75, 0.25, 0], ["Ir", "2c", 0.25, 0.25, 0.6111], ["Sn", "2c", 0.25, 0.25, 0.863], ["Ge", "2b", 0.75, 0.25, 0.5]], "relaxed_in": "r²SCAN", "starting_structure": "a calculated one from the Open Quantum Materials Database"}, "values": {"sites": {"Sn": {"isomer_shift_mm_per_s": 1.52, "quadrupole_splitting_mm_per_s": 0.49, "Vzz_1e21_V_per_m2": -5.95, "asymmetry": 0, "Vzz_axis": "along c (towards a neighbouring Ir)"}}}, "ground_state": {"method": "r²SCAN", "program": "dft", "energy_above_hull_meV_per_atom": 51, "magnetic_order": "none"}, "notes_on_the_results": {"notes": ["By Löwdin's projections, Sn's valence shell holds 1.35 s and 2.85 p electrons, of which the p orbital along the axis of Vzz holds 0.97 electrons, and the two across it 0.94 each on average. These counts move charge from anions to cations, so they compare only between sites with like neighbours, and to about 0.03 electron. In our tests an imbalance of under 0.2 electron followed the gradient poorly. In a few test crystals an s electron was worth about +3.6 mm/s of shift, and a p electron −0.4.", "The remaining notes are on the crystal's structure and ground state.", "The crystal lies 51 meV per atom above another structure of this formula, one from our own calculations in space group P4/nmm too but with its atoms arranged differently."]}, "run_times": {"this_property": ["r²SCAN single point with electric field gradients, 2 runs (10 atoms): 15 s (968 k-points) and 22 s (1,960 k-points) on 16 vCPUs (AMD EPYC).", "r²SCAN single point (10 atoms, 432 k-points): 33 s on 4 vCPUs (AMD EPYC).", "Together these used 12 vCPU-minutes."]}}